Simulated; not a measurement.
{"formula": "UO2(SeO3)", "space_group": "P2_1/m", "property": "band gap", "method": {"name": "HSE06, without phonons or spin–orbit coupling, but for the values that name the coupling", "program": "dft"}, "notes": ["The change that spin–orbit coupling makes to the gap is from HSE06 made self-consistent with it.", "Coordinates of k are in the reciprocal axes of the conventional cell."], "values": {"band_gap_eV": 4.13, "gap_type": "indirect", "valence_top_at": "Γ", "conduction_bottom_at": "zone-boundary point k = (0.5, 0, 0)", "least_direct_gap_eV": 4.19, "least_direct_gap_at": "Γ", "band_gap_with_spin_orbit_eV": 3.86, "gap_type_with_spin_orbit": "indirect, but nearly direct", "least_direct_gap_with_spin_orbit_eV": 3.87}, "structure": {"cell": {"a": 4.231, "b": 9.284, "c": 5.282, "beta": 93.17}, "sites": [["U", "2a", 0, 0, 0], ["Se", "2e", 0.3944, 0.25, 0.6739], ["O", "2e", 0.0191, 0.25, 0.782], ["O", "4f", 0.0159, 0.0961, 0.29], ["O", "4f", 0.4991, 0.6041, 0.1406]], "relaxed_in": "r²SCAN+rVV10", "starting_structure": "a measured one from the Crystallography Open Database"}, "ground_state": {"method": "r²SCAN+rVV10", "program": "dft", "energy_above_hull_meV_per_atom": 0, "band_gap_eV": 2.4, "band_gap_with_spin_orbit_eV": 2.04, "magnetic_order": "none"}, "notes_on_the_results": {"notes": ["A uranyl group also absorbs light from about 2.5 eV (Skrodzki et al., 2018, Sci. Rep. 8, 11629), by an excitation within the group, which a band gap leaves out."]}, "run_times": {"this_property": ["HSE06 single point with band energies (14 atoms, 48 k-points, bands at 1 k-point): 67 s on 16 vCPUs (AMD EPYC).", "HSE06 single point (14 atoms, 16 k-points): 27 s on 16 vCPUs (AMD EPYC).", "HSE06+SOC single point (14 atoms, 16 k-points): 2.7 min on 16 vCPUs (AMD EPYC).", "Together these used 68 vCPU-minutes."]}}